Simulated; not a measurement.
{"series": "In on the Hf site of amorphous HfO₂ in a stack of amorphous HfO₂ on amorphous InGaZnO₄, by its depth at interface 1, amorphous InGaZnO₄ under amorphous HfO₂", "what_changes": "its depth, and with it the local bonds and strain, and the potential of any built-in field, which in a glass is an accident of this small cell", "about": "These values are gathered from the members' own records, and the series may have further members that aren't given here. A pair of members is compared in the methods that have both. The methods disagree on it if two put it in opposite orders, each by more than any stated margin, and it's otherwise too close to tell if one is within that margin. Signs are counted likewise. A percentage is null where the mean size is within the margin. Agreement between methods doesn't show that they're right.", "quantities": [{"quantity": "the level +1/0, in eV over the valence edge of amorphous InGaZnO₄", "methods_and_checks": ["Plane-wave PAW DFT, with waves that fade out about a cutoff of 510 eV and end at 561, the one k-point (¼, ¼, ¼) and 0.01 eV of Gaussian smearing. The meta-GGA r²SCAN and the screened hybrid HSE06 each relaxed all the atoms, at a fixed lattice. Each cell is a periodic stack of 200 to 350 atoms or so, and a charge's images are corrected for in a model of layered dielectrics. Each charge has the lowest form that a search found near that site with the charge kept at the defect. Where a level lies outside the stack's gap, one of its charges is only metastable, and may lie several eV over a form that gives its carrier to the bands. A layer's band edges are calculated apart, in the same functional on a k-mesh, and lined up by the potential at its inner atoms. They are the bulk material's, and lack a thin layer's confinement, though a monolayer's are those of the lone sheet. A crystal's have r²SCAN's shift from spin–orbit coupling, which nothing else has, and a glass's lie in the tails of its bands. Against 10 measured levels of dangling bonds at Si and SiC under SiO₂, HSE06 was 0.58 eV off on average (28% of the gap). That failed our check, as it did no better between like cases than predicting no change. On Si its +1/0 levels were on average 0.31 eV too low (28%), and its 0/−1 levels 0.13 eV too high (12%). On SiC those of a C adatom over a second-layer C, which may not be the measured centre, were 2.01 eV too high (62%). Against 46 measured levels of main-group defects in bulk crystals, placed in the middle of such stacks' channels, HSE06 gave a value for 43, and was 0.13 eV off on average (7% of the gap). That missed our marks, but beat predicting no change between like cases. Against 24 measured levels of transition metals placed likewise, HSE06 was 0.18 eV off on average (13% of the gap). That passed our check. Against 9 measured levels in insulators, which are less surely assigned, HSE06 gave a value for 7, and was 0.54 eV off on average (8% of the insulator's calculated gap), mostly too low. That missed our marks, but beat predicting no change between like cases. Against 36 measured valence offsets at insulators, HSE06 was 0.73 eV off on average (36% of their size), mostly too low. That missed our marks, but beat predicting no change between like cases. HSE06's isotropic hyperfine couplings were a median of 22% from 9 measured ones. That missed our marks, but beat predicting no change between like cases."], "members": [{"member": "0.4 Å into the amorphous HfO₂ from interface 1, amorphous InGaZnO₄ under amorphous HfO₂ (at Hf147, which was bonded to six O)", "note": "In HSE06 these two charges are never the lowest together. In HSE06 these atoms have left their sites in the clean stack, by up to 2.3 Å: in charge +1, O242. The energies and levels of such a charge include that rearrangement. In charge −1 the atoms ended in different forms in HSE06 and r²SCAN, so part of their difference is one of structure. In HSE06's charge +1 the stack's own anions have bonded to each other (O232–O242), which takes two holes. A level that makes such a bond may be the stack's own, and the search reaches it beside only some defects. A cell of twice the area moves HSE06's energy of charge +1 by +0.15 eV and −1 by +0.15 eV, so the values aren't converged to better than that. In a cell of twice the area, charge +1 and 0 relaxed to other bonds, which is part of its change there.", "HSE06": 1.98, "HISS": 2.61, "TASK": 0.8, "r²SCAN": 0.83}, {"member": "1.5 Å into the amorphous HfO₂ from interface 1, amorphous InGaZnO₄ under amorphous HfO₂ (at Hf143, which was bonded to six O)", "note": "In HSE06 these two charges are never the lowest together. In charge 0 the atoms ended in different forms in HSE06 and r²SCAN, so part of their difference is one of structure. In HSE06's charge +1 the stack has rebonded well beyond the defect, and an atom over 5 Å away has moved by over 1 Å. Its energy and levels include that rearrangement. In HSE06's charge +1 the stack's own anions have bonded to each other (O182–O195), which takes two holes. A level that makes such a bond may be the stack's own, and the search reaches it beside only some defects. In HSE06's charge +1 the atoms that have moved or rebonded reach nearly or right across the cell, so that form may need its own periodic images. A cell of twice the area gave no check of it.", "HSE06": 2.52, "HISS": 3.0, "TASK": 1.19, "r²SCAN": 1.01}, {"member": "2.1 Å into the amorphous HfO₂ from interface 1, amorphous InGaZnO₄ under amorphous HfO₂ (at Hf178, which was bonded to seven O)", "note": "In HSE06 these two charges are never the lowest together. In HSE06's charge +1 the stack's own anions have bonded to each other (O88–O202), which takes two holes. A level that makes such a bond may be the stack's own, and the search reaches it beside only some defects.", "HSE06": 1.99, "HISS": 2.55, "TASK": 0.66, "r²SCAN": 0.86}, {"member": "5.7 Å into the amorphous HfO₂ from interface 1, amorphous InGaZnO₄ under amorphous HfO₂ (at Hf177, which was bonded to seven O)", "note": "In HSE06 these two charges are never the lowest together. In HSE06's charge +1 the stack's own anions have bonded to each other (O232–O243), which takes two holes. A level that makes such a bond may be the stack's own, and the search reaches it beside only some defects. In HSE06's charge +1 the atoms that have moved or rebonded reach nearly or right across the cell, so that form may need its own periodic images. ", "HSE06": 2.36, "HISS": 3.01, "TASK": 1.12}], "agreement": {"margin": 0.05, "HISS against HSE06": {"on_each_member's_sign": {"agree": 4, "disagree": 0}, "on_each_pair's_order": {"agree": 4, "disagree": 0, "too_close_to_tell": 2}, "mean_difference": 0.58, "mean_absolute_difference_as_percent_of_the_mean_size": 26.2, "mean_absolute_difference_in_changes_between_members_as_percent_of_their_mean_size": 29.1}, "TASK against HSE06": {"on_each_member's_sign": {"agree": 4, "disagree": 0}, "on_each_pair's_order": {"agree": 5, "disagree": 0, "too_close_to_tell": 1}, "mean_difference": -1.27, "mean_absolute_difference_as_percent_of_the_mean_size": 57.4, "mean_absolute_difference_in_changes_between_members_as_percent_of_their_mean_size": 27.1}, "r²SCAN against HSE06": {"on_each_member's_sign": {"agree": 3, "disagree": 0}, "on_each_pair's_order": {"agree": 2, "disagree": 0, "too_close_to_tell": 1}, "mean_difference": -1.26, "mean_absolute_difference_as_percent_of_the_mean_size": 58.4, "mean_absolute_difference_in_changes_between_members_as_percent_of_their_mean_size": 70.4}}}, {"quantity": "the level +1/−1, in eV over the valence edge of amorphous InGaZnO₄", "methods_and_checks": ["Plane-wave PAW DFT, with waves that fade out about a cutoff of 510 eV and end at 561, the one k-point (¼, ¼, ¼) and 0.01 eV of Gaussian smearing. The meta-GGA r²SCAN and the screened hybrid HSE06 each relaxed all the atoms, at a fixed lattice. Each cell is a periodic stack of 200 to 350 atoms or so, and a charge's images are corrected for in a model of layered dielectrics. Each charge has the lowest form that a search found near that site with the charge kept at the defect. Where a level lies outside the stack's gap, one of its charges is only metastable, and may lie several eV over a form that gives its carrier to the bands. A layer's band edges are calculated apart, in the same functional on a k-mesh, and lined up by the potential at its inner atoms. They are the bulk material's, and lack a thin layer's confinement, though a monolayer's are those of the lone sheet. A crystal's have r²SCAN's shift from spin–orbit coupling, which nothing else has, and a glass's lie in the tails of its bands. Against 10 measured levels of dangling bonds at Si and SiC under SiO₂, HSE06 was 0.58 eV off on average (28% of the gap). That failed our check, as it did no better between like cases than predicting no change. On Si its +1/0 levels were on average 0.31 eV too low (28%), and its 0/−1 levels 0.13 eV too high (12%). On SiC those of a C adatom over a second-layer C, which may not be the measured centre, were 2.01 eV too high (62%). Against 46 measured levels of main-group defects in bulk crystals, placed in the middle of such stacks' channels, HSE06 gave a value for 43, and was 0.13 eV off on average (7% of the gap). That missed our marks, but beat predicting no change between like cases. Against 24 measured levels of transition metals placed likewise, HSE06 was 0.18 eV off on average (13% of the gap). That passed our check. Against 9 measured levels in insulators, which are less surely assigned, HSE06 gave a value for 7, and was 0.54 eV off on average (8% of the insulator's calculated gap), mostly too low. That missed our marks, but beat predicting no change between like cases. Against 36 measured valence offsets at insulators, HSE06 was 0.73 eV off on average (36% of their size), mostly too low. That missed our marks, but beat predicting no change between like cases. HSE06's isotropic hyperfine couplings were a median of 22% from 9 measured ones. That missed our marks, but beat predicting no change between like cases."], "members": [{"member": "0.4 Å into the amorphous HfO₂ from interface 1, amorphous InGaZnO₄ under amorphous HfO₂ (at Hf147, which was bonded to six O)", "note": "In HSE06 these atoms have left their sites in the clean stack, by up to 2.3 Å: in charge +1, O242. The energies and levels of such a charge include that rearrangement. In charge −1 the atoms ended in different forms in HSE06 and r²SCAN, so part of their difference is one of structure. In HSE06's charge +1 the stack's own anions have bonded to each other (O232–O242), which takes two holes. A level that makes such a bond may be the stack's own, and the search reaches it beside only some defects. A cell of twice the area moves HSE06's energy of charge +1 by +0.15 eV and −1 by +0.15 eV, so the values aren't converged to better than that. In a cell of twice the area, charge +1 and 0 relaxed to other bonds, which is part of its change there.", "HSE06": 1.57, "HISS": 2.04, "TASK": 0.72, "r²SCAN": 0.7}, {"member": "1.5 Å into the amorphous HfO₂ from interface 1, amorphous InGaZnO₄ under amorphous HfO₂ (at Hf143, which was bonded to six O)", "note": "In charge 0 the atoms ended in different forms in HSE06 and r²SCAN, so part of their difference is one of structure. In HSE06's charge +1 the stack has rebonded well beyond the defect, and an atom over 5 Å away has moved by over 1 Å. Its energy and levels include that rearrangement. In HSE06's charge +1 the stack's own anions have bonded to each other (O182–O195), which takes two holes. A level that makes such a bond may be the stack's own, and the search reaches it beside only some defects. In HSE06's charge +1 the atoms that have moved or rebonded reach nearly or right across the cell, so that form may need its own periodic images. A cell of twice the area gave no check of it.", "HSE06": 1.72, "HISS": 2.28, "TASK": 0.52, "r²SCAN": 0.75}, {"member": "2.1 Å into the amorphous HfO₂ from interface 1, amorphous InGaZnO₄ under amorphous HfO₂ (at Hf178, which was bonded to seven O)", "note": "In HSE06's charge +1 the stack's own anions have bonded to each other (O88–O202), which takes two holes. A level that makes such a bond may be the stack's own, and the search reaches it beside only some defects.", "HSE06": 1.65, "HISS": 2.15, "TASK": 0.57, "r²SCAN": 0.74}, {"member": "5.7 Å into the amorphous HfO₂ from interface 1, amorphous InGaZnO₄ under amorphous HfO₂ (at Hf177, which was bonded to seven O)", "note": "In HSE06's charge +1 the stack's own anions have bonded to each other (O232–O243), which takes two holes. A level that makes such a bond may be the stack's own, and the search reaches it beside only some defects. In HSE06's charge +1 the atoms that have moved or rebonded reach nearly or right across the cell, so that form may need its own periodic images. ", "HSE06": 1.74, "HISS": 2.31, "TASK": 0.7}], "agreement": {"margin": 0.05, "HISS against HSE06": {"on_each_member's_sign": {"agree": 4, "disagree": 0}, "on_each_pair's_order": {"agree": 5, "disagree": 0, "too_close_to_tell": 1}, "mean_difference": 0.525, "mean_absolute_difference_as_percent_of_the_mean_size": 31.4, "mean_absolute_difference_in_changes_between_members_as_percent_of_their_mean_size": 62.1}, "TASK against HSE06": {"on_each_member's_sign": {"agree": 4, "disagree": 0}, "on_each_pair's_order": {"agree": 1, "disagree": 2, "too_close_to_tell": 3}, "mean_difference": -1.04, "mean_absolute_difference_as_percent_of_the_mean_size": 62.4, "mean_absolute_difference_in_changes_between_members_as_percent_of_their_mean_size": 187.9}, "r²SCAN against HSE06": {"on_each_member's_sign": {"agree": 3, "disagree": 0}, "on_each_pair's_order": {"agree": 0, "disagree": 0, "too_close_to_tell": 3}, "mean_difference": -0.917, "mean_absolute_difference_as_percent_of_the_mean_size": 55.7, "mean_absolute_difference_in_changes_between_members_as_percent_of_their_mean_size": 66.7}}}, {"quantity": "the level 0/−1, in eV over the valence edge of amorphous InGaZnO₄", "methods_and_checks": ["Plane-wave PAW DFT, with waves that fade out about a cutoff of 510 eV and end at 561, the one k-point (¼, ¼, ¼) and 0.01 eV of Gaussian smearing. The meta-GGA r²SCAN and the screened hybrid HSE06 each relaxed all the atoms, at a fixed lattice. Each cell is a periodic stack of 200 to 350 atoms or so, and a charge's images are corrected for in a model of layered dielectrics. Each charge has the lowest form that a search found near that site with the charge kept at the defect. Where a level lies outside the stack's gap, one of its charges is only metastable, and may lie several eV over a form that gives its carrier to the bands. A layer's band edges are calculated apart, in the same functional on a k-mesh, and lined up by the potential at its inner atoms. They are the bulk material's, and lack a thin layer's confinement, though a monolayer's are those of the lone sheet. A crystal's have r²SCAN's shift from spin–orbit coupling, which nothing else has, and a glass's lie in the tails of its bands. Against 10 measured levels of dangling bonds at Si and SiC under SiO₂, HSE06 was 0.58 eV off on average (28% of the gap). That failed our check, as it did no better between like cases than predicting no change. On Si its +1/0 levels were on average 0.31 eV too low (28%), and its 0/−1 levels 0.13 eV too high (12%). On SiC those of a C adatom over a second-layer C, which may not be the measured centre, were 2.01 eV too high (62%). Against 46 measured levels of main-group defects in bulk crystals, placed in the middle of such stacks' channels, HSE06 gave a value for 43, and was 0.13 eV off on average (7% of the gap). That missed our marks, but beat predicting no change between like cases. Against 24 measured levels of transition metals placed likewise, HSE06 was 0.18 eV off on average (13% of the gap). That passed our check. Against 9 measured levels in insulators, which are less surely assigned, HSE06 gave a value for 7, and was 0.54 eV off on average (8% of the insulator's calculated gap), mostly too low. That missed our marks, but beat predicting no change between like cases. Against 36 measured valence offsets at insulators, HSE06 was 0.73 eV off on average (36% of their size), mostly too low. That missed our marks, but beat predicting no change between like cases. HSE06's isotropic hyperfine couplings were a median of 22% from 9 measured ones. That missed our marks, but beat predicting no change between like cases."], "members": [{"member": "0.4 Å into the amorphous HfO₂ from interface 1, amorphous InGaZnO₄ under amorphous HfO₂ (at Hf147, which was bonded to six O)", "note": "In HSE06 these two charges are never the lowest together. In HSE06 these atoms have left their sites in the clean stack, by up to 2.3 Å: in charge +1, O242. The energies and levels of such a charge include that rearrangement. In charge −1 the atoms ended in different forms in HSE06 and r²SCAN, so part of their difference is one of structure. In HSE06's charge +1 the stack's own anions have bonded to each other (O232–O242), which takes two holes. A level that makes such a bond may be the stack's own, and the search reaches it beside only some defects. A cell of twice the area moves HSE06's energy of charge +1 by +0.15 eV and −1 by +0.15 eV, so the values aren't converged to better than that. In a cell of twice the area, charge +1 and 0 relaxed to other bonds, which is part of its change there.", "HSE06": 1.15, "HISS": 1.47, "TASK": 0.64, "r²SCAN": 0.56}, {"member": "1.5 Å into the amorphous HfO₂ from interface 1, amorphous InGaZnO₄ under amorphous HfO₂ (at Hf143, which was bonded to six O)", "note": "In HSE06 these two charges are never the lowest together. In charge 0 the atoms ended in different forms in HSE06 and r²SCAN, so part of their difference is one of structure. In HSE06's charge +1 the stack has rebonded well beyond the defect, and an atom over 5 Å away has moved by over 1 Å. Its energy and levels include that rearrangement. In HSE06's charge +1 the stack's own anions have bonded to each other (O182–O195), which takes two holes. A level that makes such a bond may be the stack's own, and the search reaches it beside only some defects. In HSE06's charge +1 the atoms that have moved or rebonded reach nearly or right across the cell, so that form may need its own periodic images. A cell of twice the area gave no check of it.", "HSE06": 0.92, "HISS": 1.55, "TASK": -0.14, "r²SCAN": 0.49}, {"member": "2.1 Å into the amorphous HfO₂ from interface 1, amorphous InGaZnO₄ under amorphous HfO₂ (at Hf178, which was bonded to seven O)", "note": "In HSE06 these two charges are never the lowest together. In HSE06's charge +1 the stack's own anions have bonded to each other (O88–O202), which takes two holes. A level that makes such a bond may be the stack's own, and the search reaches it beside only some defects.", "HSE06": 1.32, "HISS": 1.74, "TASK": 0.49, "r²SCAN": 0.62}, {"member": "5.7 Å into the amorphous HfO₂ from interface 1, amorphous InGaZnO₄ under amorphous HfO₂ (at Hf177, which was bonded to seven O)", "note": "In HSE06 these two charges are never the lowest together. In HSE06's charge +1 the stack's own anions have bonded to each other (O232–O243), which takes two holes. A level that makes such a bond may be the stack's own, and the search reaches it beside only some defects. In HSE06's charge +1 the atoms that have moved or rebonded reach nearly or right across the cell, so that form may need its own periodic images. ", "HSE06": 1.13, "HISS": 1.6, "TASK": 0.27}], "agreement": {"margin": 0.05, "HISS against HSE06": {"on_each_member's_sign": {"agree": 4, "disagree": 0}, "on_each_pair's_order": {"agree": 3, "disagree": 1, "too_close_to_tell": 2}, "mean_difference": 0.46, "mean_absolute_difference_as_percent_of_the_mean_size": 40.7, "mean_absolute_difference_in_changes_between_members_as_percent_of_their_mean_size": 80.3}, "TASK against HSE06": {"on_each_member's_sign": {"agree": 3, "disagree": 1}, "on_each_pair's_order": {"agree": 4, "disagree": 1, "too_close_to_tell": 1}, "mean_difference": -0.815, "mean_absolute_difference_as_percent_of_the_mean_size": 72.1, "mean_absolute_difference_in_changes_between_members_as_percent_of_their_mean_size": 137.7}, "r²SCAN against HSE06": {"on_each_member's_sign": {"agree": 3, "disagree": 0}, "on_each_pair's_order": {"agree": 3, "disagree": 0}, "mean_difference": -0.573, "mean_absolute_difference_as_percent_of_the_mean_size": 50.7, "mean_absolute_difference_in_changes_between_members_as_percent_of_their_mean_size": 67.5}}}, {"quantity": "the formation energy of charge +1, in eV, with atoms exchanged with their elements and the Fermi level at the valence edge of amorphous InGaZnO₄", "methods_and_checks": ["Plane-wave PAW DFT, with waves that fade out about a cutoff of 510 eV and end at 561, the one k-point (¼, ¼, ¼) and 0.01 eV of Gaussian smearing. The meta-GGA r²SCAN and the screened hybrid HSE06 each relaxed all the atoms, at a fixed lattice. Each cell is a periodic stack of 200 to 350 atoms or so, and a charge's images are corrected for in a model of layered dielectrics. Each charge has the lowest form that a search found near that site with the charge kept at the defect. Where a level lies outside the stack's gap, one of its charges is only metastable, and may lie several eV over a form that gives its carrier to the bands. A layer's band edges are calculated apart, in the same functional on a k-mesh, and lined up by the potential at its inner atoms. They are the bulk material's, and lack a thin layer's confinement, though a monolayer's are those of the lone sheet. A crystal's have r²SCAN's shift from spin–orbit coupling, which nothing else has, and a glass's lie in the tails of its bands. Against 10 measured levels of dangling bonds at Si and SiC under SiO₂, HSE06 was 0.58 eV off on average (28% of the gap). That failed our check, as it did no better between like cases than predicting no change. On Si its +1/0 levels were on average 0.31 eV too low (28%), and its 0/−1 levels 0.13 eV too high (12%). On SiC those of a C adatom over a second-layer C, which may not be the measured centre, were 2.01 eV too high (62%). Against 46 measured levels of main-group defects in bulk crystals, placed in the middle of such stacks' channels, HSE06 gave a value for 43, and was 0.13 eV off on average (7% of the gap). That missed our marks, but beat predicting no change between like cases. Against 24 measured levels of transition metals placed likewise, HSE06 was 0.18 eV off on average (13% of the gap). That passed our check. Against 9 measured levels in insulators, which are less surely assigned, HSE06 gave a value for 7, and was 0.54 eV off on average (8% of the insulator's calculated gap), mostly too low. That missed our marks, but beat predicting no change between like cases. Against 36 measured valence offsets at insulators, HSE06 was 0.73 eV off on average (36% of their size), mostly too low. That missed our marks, but beat predicting no change between like cases. HSE06's isotropic hyperfine couplings were a median of 22% from 9 measured ones. That missed our marks, but beat predicting no change between like cases."], "members": [{"member": "0.4 Å into the amorphous HfO₂ from interface 1, amorphous InGaZnO₄ under amorphous HfO₂ (at Hf147, which was bonded to six O)", "note": "In HSE06 these atoms have left their sites in the clean stack, by up to 2.3 Å: in charge +1, O242. The energies and levels of such a charge include that rearrangement. In charge −1 the atoms ended in different forms in HSE06 and r²SCAN, so part of their difference is one of structure. In HSE06's charge +1 the stack's own anions have bonded to each other (O232–O242), which takes two holes. A level that makes such a bond may be the stack's own, and the search reaches it beside only some defects. A cell of twice the area moves HSE06's energy of charge +1 by +0.15 eV and −1 by +0.15 eV, so the values aren't converged to better than that. In a cell of twice the area, charge +1 and 0 relaxed to other bonds, which is part of its change there.", "HSE06": 5.69, "HISS": 5.42, "r²SCAN": 6.53}, {"member": "1.5 Å into the amorphous HfO₂ from interface 1, amorphous InGaZnO₄ under amorphous HfO₂ (at Hf143, which was bonded to six O)", "note": "In charge 0 the atoms ended in different forms in HSE06 and r²SCAN, so part of their difference is one of structure. In HSE06's charge +1 the stack has rebonded well beyond the defect, and an atom over 5 Å away has moved by over 1 Å. Its energy and levels include that rearrangement. In HSE06's charge +1 the stack's own anions have bonded to each other (O182–O195), which takes two holes. A level that makes such a bond may be the stack's own, and the search reaches it beside only some defects. In HSE06's charge +1 the atoms that have moved or rebonded reach nearly or right across the cell, so that form may need its own periodic images. A cell of twice the area gave no check of it.", "HSE06": 5.61, "HISS": 5.3, "r²SCAN": 6.5}, {"member": "2.1 Å into the amorphous HfO₂ from interface 1, amorphous InGaZnO₄ under amorphous HfO₂ (at Hf178, which was bonded to seven O)", "note": "In HSE06's charge +1 the stack's own anions have bonded to each other (O88–O202), which takes two holes. A level that makes such a bond may be the stack's own, and the search reaches it beside only some defects.", "HSE06": 5.79, "HISS": 5.56, "r²SCAN": 6.6}, {"member": "5.7 Å into the amorphous HfO₂ from interface 1, amorphous InGaZnO₄ under amorphous HfO₂ (at Hf177, which was bonded to seven O)", "note": "In HSE06's charge +1 the stack's own anions have bonded to each other (O232–O243), which takes two holes. A level that makes such a bond may be the stack's own, and the search reaches it beside only some defects. In HSE06's charge +1 the atoms that have moved or rebonded reach nearly or right across the cell, so that form may need its own periodic images. ", "HSE06": 5.47, "HISS": 5.08}], "agreement": {"margin": 0.05, "all methods": {"on_each_member's_sign": {"agree": 4, "disagree": 0}, "on_each_pair's_order": {"agree": 5, "disagree": 0, "too_close_to_tell": 1}}, "HISS against HSE06": {"on_each_member's_sign": {"agree": 4, "disagree": 0}, "on_each_pair's_order": {"agree": 6, "disagree": 0}, "mean_difference": -0.3, "mean_absolute_difference_as_percent_of_the_mean_size": 5.3, "mean_absolute_difference_in_changes_between_members_as_percent_of_their_mean_size": 50.0}, "r²SCAN against HSE06": {"on_each_member's_sign": {"agree": 3, "disagree": 0}, "on_each_pair's_order": {"agree": 2, "disagree": 0, "too_close_to_tell": 1}, "mean_difference": 0.847, "mean_absolute_difference_as_percent_of_the_mean_size": 14.9, "mean_absolute_difference_in_changes_between_members_as_percent_of_their_mean_size": 44.4}}}, {"quantity": "the formation energy of charge 0, in eV, with atoms exchanged with their elements", "methods_and_checks": ["Plane-wave PAW DFT, with waves that fade out about a cutoff of 510 eV and end at 561, the one k-point (¼, ¼, ¼) and 0.01 eV of Gaussian smearing. The meta-GGA r²SCAN and the screened hybrid HSE06 each relaxed all the atoms, at a fixed lattice. Each cell is a periodic stack of 200 to 350 atoms or so, and a charge's images are corrected for in a model of layered dielectrics. Each charge has the lowest form that a search found near that site with the charge kept at the defect. Where a level lies outside the stack's gap, one of its charges is only metastable, and may lie several eV over a form that gives its carrier to the bands. A layer's band edges are calculated apart, in the same functional on a k-mesh, and lined up by the potential at its inner atoms. They are the bulk material's, and lack a thin layer's confinement, though a monolayer's are those of the lone sheet. A crystal's have r²SCAN's shift from spin–orbit coupling, which nothing else has, and a glass's lie in the tails of its bands. Against 10 measured levels of dangling bonds at Si and SiC under SiO₂, HSE06 was 0.58 eV off on average (28% of the gap). That failed our check, as it did no better between like cases than predicting no change. On Si its +1/0 levels were on average 0.31 eV too low (28%), and its 0/−1 levels 0.13 eV too high (12%). On SiC those of a C adatom over a second-layer C, which may not be the measured centre, were 2.01 eV too high (62%). Against 46 measured levels of main-group defects in bulk crystals, placed in the middle of such stacks' channels, HSE06 gave a value for 43, and was 0.13 eV off on average (7% of the gap). That missed our marks, but beat predicting no change between like cases. Against 24 measured levels of transition metals placed likewise, HSE06 was 0.18 eV off on average (13% of the gap). That passed our check. Against 9 measured levels in insulators, which are less surely assigned, HSE06 gave a value for 7, and was 0.54 eV off on average (8% of the insulator's calculated gap), mostly too low. That missed our marks, but beat predicting no change between like cases. Against 36 measured valence offsets at insulators, HSE06 was 0.73 eV off on average (36% of their size), mostly too low. That missed our marks, but beat predicting no change between like cases. HSE06's isotropic hyperfine couplings were a median of 22% from 9 measured ones. That missed our marks, but beat predicting no change between like cases."], "members": [{"member": "0.4 Å into the amorphous HfO₂ from interface 1, amorphous InGaZnO₄ under amorphous HfO₂ (at Hf147, which was bonded to six O)", "note": "In HSE06 these atoms have left their sites in the clean stack, by up to 2.3 Å: in charge +1, O242. The energies and levels of such a charge include that rearrangement. In charge −1 the atoms ended in different forms in HSE06 and r²SCAN, so part of their difference is one of structure. In HSE06's charge +1 the stack's own anions have bonded to each other (O232–O242), which takes two holes. A level that makes such a bond may be the stack's own, and the search reaches it beside only some defects. A cell of twice the area moves HSE06's energy of charge +1 by +0.15 eV and −1 by +0.15 eV, so the values aren't converged to better than that. In a cell of twice the area, charge +1 and 0 relaxed to other bonds, which is part of its change there.", "HSE06": 7.68, "HISS": 8.03, "r²SCAN": 7.36}, {"member": "1.5 Å into the amorphous HfO₂ from interface 1, amorphous InGaZnO₄ under amorphous HfO₂ (at Hf143, which was bonded to six O)", "note": "In charge 0 the atoms ended in different forms in HSE06 and r²SCAN, so part of their difference is one of structure. In HSE06's charge +1 the stack has rebonded well beyond the defect, and an atom over 5 Å away has moved by over 1 Å. Its energy and levels include that rearrangement. In HSE06's charge +1 the stack's own anions have bonded to each other (O182–O195), which takes two holes. A level that makes such a bond may be the stack's own, and the search reaches it beside only some defects. In HSE06's charge +1 the atoms that have moved or rebonded reach nearly or right across the cell, so that form may need its own periodic images. A cell of twice the area gave no check of it.", "HSE06": 8.13, "HISS": 8.3, "r²SCAN": 7.51}, {"member": "2.1 Å into the amorphous HfO₂ from interface 1, amorphous InGaZnO₄ under amorphous HfO₂ (at Hf178, which was bonded to seven O)", "note": "In HSE06's charge +1 the stack's own anions have bonded to each other (O88–O202), which takes two holes. A level that makes such a bond may be the stack's own, and the search reaches it beside only some defects.", "HSE06": 7.77, "HISS": 8.11, "r²SCAN": 7.45}, {"member": "5.7 Å into the amorphous HfO₂ from interface 1, amorphous InGaZnO₄ under amorphous HfO₂ (at Hf177, which was bonded to seven O)", "note": "In HSE06's charge +1 the stack's own anions have bonded to each other (O232–O243), which takes two holes. A level that makes such a bond may be the stack's own, and the search reaches it beside only some defects. In HSE06's charge +1 the atoms that have moved or rebonded reach nearly or right across the cell, so that form may need its own periodic images. ", "HSE06": 7.82, "HISS": 8.09}], "agreement": {"margin": 0.05, "all methods": {"on_each_member's_sign": {"agree": 4, "disagree": 0}, "on_each_pair's_order": {"agree": 5, "disagree": 0, "too_close_to_tell": 1}}, "HISS against HSE06": {"on_each_member's_sign": {"agree": 4, "disagree": 0}, "on_each_pair's_order": {"agree": 5, "disagree": 0, "too_close_to_tell": 1}, "mean_difference": 0.282, "mean_absolute_difference_as_percent_of_the_mean_size": 3.6, "mean_absolute_difference_in_changes_between_members_as_percent_of_their_mean_size": 43.6}, "r²SCAN against HSE06": {"on_each_member's_sign": {"agree": 3, "disagree": 0}, "on_each_pair's_order": {"agree": 3, "disagree": 0}, "mean_difference": -0.42, "mean_absolute_difference_as_percent_of_the_mean_size": 5.3, "mean_absolute_difference_in_changes_between_members_as_percent_of_their_mean_size": 66.7}}}, {"quantity": "the formation energy of charge −1, in eV, with atoms exchanged with their elements and the Fermi level at the valence edge of amorphous InGaZnO₄", "methods_and_checks": ["Plane-wave PAW DFT, with waves that fade out about a cutoff of 510 eV and end at 561, the one k-point (¼, ¼, ¼) and 0.01 eV of Gaussian smearing. The meta-GGA r²SCAN and the screened hybrid HSE06 each relaxed all the atoms, at a fixed lattice. Each cell is a periodic stack of 200 to 350 atoms or so, and a charge's images are corrected for in a model of layered dielectrics. Each charge has the lowest form that a search found near that site with the charge kept at the defect. Where a level lies outside the stack's gap, one of its charges is only metastable, and may lie several eV over a form that gives its carrier to the bands. A layer's band edges are calculated apart, in the same functional on a k-mesh, and lined up by the potential at its inner atoms. They are the bulk material's, and lack a thin layer's confinement, though a monolayer's are those of the lone sheet. A crystal's have r²SCAN's shift from spin–orbit coupling, which nothing else has, and a glass's lie in the tails of its bands. Against 10 measured levels of dangling bonds at Si and SiC under SiO₂, HSE06 was 0.58 eV off on average (28% of the gap). That failed our check, as it did no better between like cases than predicting no change. On Si its +1/0 levels were on average 0.31 eV too low (28%), and its 0/−1 levels 0.13 eV too high (12%). On SiC those of a C adatom over a second-layer C, which may not be the measured centre, were 2.01 eV too high (62%). Against 46 measured levels of main-group defects in bulk crystals, placed in the middle of such stacks' channels, HSE06 gave a value for 43, and was 0.13 eV off on average (7% of the gap). That missed our marks, but beat predicting no change between like cases. Against 24 measured levels of transition metals placed likewise, HSE06 was 0.18 eV off on average (13% of the gap). That passed our check. Against 9 measured levels in insulators, which are less surely assigned, HSE06 gave a value for 7, and was 0.54 eV off on average (8% of the insulator's calculated gap), mostly too low. That missed our marks, but beat predicting no change between like cases. Against 36 measured valence offsets at insulators, HSE06 was 0.73 eV off on average (36% of their size), mostly too low. That missed our marks, but beat predicting no change between like cases. HSE06's isotropic hyperfine couplings were a median of 22% from 9 measured ones. That missed our marks, but beat predicting no change between like cases."], "members": [{"member": "0.4 Å into the amorphous HfO₂ from interface 1, amorphous InGaZnO₄ under amorphous HfO₂ (at Hf147, which was bonded to six O)", "note": "In HSE06 these atoms have left their sites in the clean stack, by up to 2.3 Å: in charge +1, O242. The energies and levels of such a charge include that rearrangement. In charge −1 the atoms ended in different forms in HSE06 and r²SCAN, so part of their difference is one of structure. In HSE06's charge +1 the stack's own anions have bonded to each other (O232–O242), which takes two holes. A level that makes such a bond may be the stack's own, and the search reaches it beside only some defects. A cell of twice the area moves HSE06's energy of charge +1 by +0.15 eV and −1 by +0.15 eV, so the values aren't converged to better than that. In a cell of twice the area, charge +1 and 0 relaxed to other bonds, which is part of its change there.", "HSE06": 8.83, "HISS": 9.5, "r²SCAN": 7.92}, {"member": "1.5 Å into the amorphous HfO₂ from interface 1, amorphous InGaZnO₄ under amorphous HfO₂ (at Hf143, which was bonded to six O)", "note": "In charge 0 the atoms ended in different forms in HSE06 and r²SCAN, so part of their difference is one of structure. In HSE06's charge +1 the stack has rebonded well beyond the defect, and an atom over 5 Å away has moved by over 1 Å. Its energy and levels include that rearrangement. In HSE06's charge +1 the stack's own anions have bonded to each other (O182–O195), which takes two holes. A level that makes such a bond may be the stack's own, and the search reaches it beside only some defects. In HSE06's charge +1 the atoms that have moved or rebonded reach nearly or right across the cell, so that form may need its own periodic images. A cell of twice the area gave no check of it.", "HSE06": 9.05, "HISS": 9.85, "r²SCAN": 8.0}, {"member": "2.1 Å into the amorphous HfO₂ from interface 1, amorphous InGaZnO₄ under amorphous HfO₂ (at Hf178, which was bonded to seven O)", "note": "In HSE06's charge +1 the stack's own anions have bonded to each other (O88–O202), which takes two holes. A level that makes such a bond may be the stack's own, and the search reaches it beside only some defects.", "HSE06": 9.09, "HISS": 9.85, "r²SCAN": 8.08}, {"member": "5.7 Å into the amorphous HfO₂ from interface 1, amorphous InGaZnO₄ under amorphous HfO₂ (at Hf177, which was bonded to seven O)", "note": "In HSE06's charge +1 the stack's own anions have bonded to each other (O232–O243), which takes two holes. A level that makes such a bond may be the stack's own, and the search reaches it beside only some defects. In HSE06's charge +1 the atoms that have moved or rebonded reach nearly or right across the cell, so that form may need its own periodic images. ", "HSE06": 8.95, "HISS": 9.69, "r²SCAN": 7.95}], "agreement": {"margin": 0.05, "all methods": {"on_each_member's_sign": {"agree": 4, "disagree": 0}, "on_each_pair's_order": {"agree": 3, "disagree": 0, "too_close_to_tell": 3}}, "HISS against HSE06": {"on_each_member's_sign": {"agree": 4, "disagree": 0}, "on_each_pair's_order": {"agree": 5, "disagree": 0, "too_close_to_tell": 1}, "mean_difference": 0.742, "mean_absolute_difference_as_percent_of_the_mean_size": 8.3, "mean_absolute_difference_in_changes_between_members_as_percent_of_their_mean_size": 46.6}, "r²SCAN against HSE06": {"on_each_member's_sign": {"agree": 4, "disagree": 0}, "on_each_pair's_order": {"agree": 3, "disagree": 0, "too_close_to_tell": 3}, "mean_difference": -0.992, "mean_absolute_difference_as_percent_of_the_mean_size": 11.1, "mean_absolute_difference_in_changes_between_members_as_percent_of_their_mean_size": 48.9}}}]}